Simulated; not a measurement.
{"formula": "MoRhP", "space_group": "Pnma", "property": "electric field gradients and quadrupole couplings", "method": {"name": "r²SCAN", "program": "dft", "known_error": "In our tests on 74 crystals, 83 quadrupole couplings of various elements lay typically 10% from the measured ones, and within 25% four times in five, though small ones can be far off."}, "notes": ["The gradients are for atoms at rest. Vzz is the tensor's principal value of largest size. A coupling is the size of eQVzz/h, for the isotope's tabulated quadrupole moment Q (Stone, IAEA, INDC(NDS)-0833, 2021)."], "caution": "Some of these results are doubtful; see the notes after them.", "values": {"sites": {"Mo": {"Vzz_1e21_V_per_m2": -11.8, "asymmetry": 0.48, "Vzz_axis": "towards a neighbouring P", "isotope": "95Mo", "quadrupole_coupling_size_MHz": 6.28, "highest_NQR_line_MHz": 1.81}, "Rh": {"Vzz_1e21_V_per_m2": -2.71, "asymmetry": 0.34}, "P": {"Vzz_1e21_V_per_m2": -3.13, "asymmetry": 0.84}}}, "structure": {"cell": {"a": 5.947, "b": 3.919, "c": 6.978}, "sites": [["Mo", "4c", 0.0332, 0.25, 0.1638], ["Rh", "4c", 0.1374, 0.25, 0.5725], ["P", "4c", 0.2488, 0.25, 0.8852]], "relaxed_in": "r²SCAN", "starting_structure": "a calculated one from the Materials Project"}, "ground_state": {"method": "r²SCAN", "program": "dft", "energy_above_hull_meV_per_atom": 16, "magnetic_order": "none"}, "notes_on_the_results": {"notes": ["By Löwdin's projections, Mo's d orbitals hold 5.42 electrons, and dxy + dx²−y² − (dxz + dyz)/2 − dz² is −0.25, with z along the axis of Vzz. These counts move charge from anions to cations, so they compare only between sites with like neighbours, and to about 0.03 electron. A positive imbalance makes Vzz more positive, but uneven p orbitals, which aren't counted, often outweigh it.", "At Rh and P, a coarser mesh of k-points may change the gradient by up to a quarter, or by 0.04 × 10²¹ V/m² where it is small.", "Where the asymmetry is near 1, Vzz's sign and axis say little."]}, "run_times": {"this_property": ["r²SCAN single point with electric field gradients (12 atoms, 1,152 k-points): 8 s on 16 vCPUs (AMD EPYC).", "r²SCAN single point with electric field gradients (12 atoms, 540 k-points): 18 s on 4 vCPUs (AMD EPYC).", "r²SCAN single point (12 atoms, 540 k-points): 31 s on 4 vCPUs (AMD EPYC).", "Together these used 5.4 vCPU-minutes."]}}